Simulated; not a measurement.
{"molecule": "MoH2F4", "what": "How tetrafluorodihydridomolybdenum ionises, takes up an electron and breaks into ions, in the gas", "formula": "H2F4Mo", "about": "Each species is calculated as one molecule in vacuum, in its lowest form found. Molecules are chosen to fill series, and some have never been made.", "series": ["The ions of MoHₙF4, in the gas", "The ions of MoH₆₋ₙFₙ, in the gas", "The ions of MoH2Fₙ, in the gas", "Ions by the loss of H from MoH₆₋ₙFₙ, in the gas", "Ions by the loss of H from MoH2Fₙ, in the gas", "Ions by the loss of F from MoHₙF4, in the gas", "Ions by the loss of F from MoH₆₋ₙFₙ, in the gas", "Ions by the loss of F from MoH2Fₙ, in the gas"], "method": {"program": "PySCF 2.15.1, with density fitting. Our own code converges most of its orbitals, by direct minimisation, moves the atoms, and does some of its sums in a faster order.", "structures": "Relaxed in ωB97X-D3(BJ) and def2-TZVP (def2-SVP on C and H past 12 atoms), with core potentials beyond Kr, and with diffuse s and p functions for an anion. Differences of its forces gave the harmonic vibrations. Hirshfeld's charges and spins rest on spherical, spin-restricted Hartree–Fock atoms in their ground configurations, with fractional fillings.", "search": "A neutral's shapes, conformers and spins were searched with the learned potential OrbMol-v2, and then with DFT. Each ion was relaxed in its likely spins, first in def2-SVP, from the neutral's structure, from forms that the potential proposed and, with up to 8 atoms, from stretched and bent ones. It's the lowest form that any start reached, even if its bonds changed. Other isomers weren't searched for, and may lie lower. For MoH2F4⁺ and MoH2F3⁺, a low form with other bonds that the search had passed over was then tried in ωB97M-V. Whatever its spin, such a further form is given only if, with the shared terms, it's over 0.05 eV below the first in ωB97M-V, and below it in another functional too.", "energies": "Differences of single points on those structures, with all electrons and scalar relativity (X2C), in x2c-TZVPPall with diffuse s, p and d functions (on H, x2c-TZVPall with a diffuse s). Each electronic state is the lowest found in ωB97X-D3(BJ), and the other methods start from it. Open shells are unrestricted, and so is a singlet where that was found to lower it. The main method is ωB97M-V, whose VV10 term is added after convergence, and B2GP-PLYP is a double hybrid. Each species has the spin that is lowest in ωB97M-V, unless all three other functionals put another lower. PBE0, and r²SCAN more so, tend to spread a hole or an extra electron too widely, which makes such ions too stable. An anion counts only if it holds its electron, in ωB97M-V and at its own structure, since the energy of one that doesn't depends on the basis.", "CCSD(T)": "On BHandHLYP's determinant of the same state, in x2c-QZVPPall with diffuse s to f functions (on H, x2c-TZVPPall with diffuse s and p). The empty orbitals are cut to the natural ones with fillings over about 10⁻⁴, and MP2 adds the rest. The valence is correlated, with the outer core of groups 1 to 12 and the filled d shell of groups 13 and 14. It isn't extrapolated to a complete basis.", "shared_terms": "Every method's value includes the same spin–orbit shift, from two-component X2C with Boettger's screening, in a split-valence basis, with 30% exact and 70% non-collinear Slater exchange, whose spin part is scaled where a transition metal's spin would otherwise change. In tests that scaling itself lowered a state by up to 0.14 eV (2% of an ionisation energy), and which states had it isn't recorded. The shift can also miss much of a degenerate level's lowering, which matters most in small radicals of heavy metals. Adiabatic values and thresholds are for 0 K, with the same unscaled zero-point energies. Vertical ones have none. An affinity is positive where the anion lies below the neutral.", "neutrals_whose_search_was_refined_in_PBE0-D3(BJ)_in_dft": ["MoHF4"]}, "checks_against_measurements": ["On 24 measured vertical ionisation energies of transition metals' compounds (d⁰ and d¹⁰ halides and oxides, metallocenes and two carbonyls), ωB97M-V is off by a mean of 0.22 eV (2.3%), which passes the limit of 5% that was set beforehand, as do its trends. It had no case like this one, so this counts as unchecked.", "On 23 measured adiabatic ionisation energies of transition metals' compounds (small oxides, carbonyls, Cp compounds and three monofluorides), ωB97M-V is off by a mean of 0.22 eV (2.9%), which passes the limit of 5% that was set beforehand, as do its trends. It had no case like this one, so this counts as unchecked.", "On 36 measured adiabatic electron affinities of transition metals' compounds (mostly oxides and carbonyls, with only two halides), ωB97M-V is off by a mean of 0.20 eV (9.8%), which passes the limit of 12% that was set beforehand, as do its trends. It had no case like this one, so this counts as unchecked.", "On 14 measured vertical detachment energies (two thirds of them of metal halides' closed-shell anions), ωB97M-V is off by a mean of 0.13 eV (2.7%), but that is too few to judge. It gave no value for 1 more. Its mean signed error is -2.0%, and its largest is 0.22 eV. Its differences between related molecules are 17% off, and 5 of the 5 that are clearly not zero have the right sign. The other methods' mean errors are PBE0-D3(BJ) 11.1% on 14, r²SCAN-D4 15.0% on 14, B2GP-PLYP-D3(BJ) 5.4% on 14, CCSD(T) 1.2% on 14.", "On 16 measured thresholds of dissociative ionisation (of halomethanes, three hydrides and three carbonyls), ωB97M-V is off by a mean of 0.25 eV (2.1%), which passes the limit of 3% that was set beforehand, as do its trends. It had no case like this one, so this counts as unchecked.", "Vertical affinities and the other thresholds have no check of their own."], "check_of_the_search": "120 of these molecules, of up to 25 atoms, were drawn at random and calculated again from other starts, with twice the search. Of 63 main-group ones, 59 kept their ionisation energies and adiabatic affinity within 0.05 eV (about 0.5% of an ionisation energy), and in 1 a value changed by over 0.2 eV or only one search found the ion. Of 57 with a transition metal, 54 kept their ionisation energies and adiabatic affinity within 0.05 eV (about 0.5% of an ionisation energy), and in none a value changed by over 0.2 eV or only one search found the ion.", "check_in_a_second_code": "Psi4 1.11 repeated ωB97M-V's single points for 56 small molecules drawn at random, from its own first guess and with no search for the electronic state. Of 99 adiabatic ionisation energies and affinities, 88 agree within 0.02 eV (about 0.2% of an ionisation energy, or 1% of an affinity), and 9 differ by over 0.1 eV. In 8 of those Psi4's total energies are the higher, as they would be if it stopped in a higher state. The median difference is 0.3 meV. ", "doubts": ["Some of these results are doubtful; see the notes after them."], "ionisation": {"vertical_ionisation_energy": {"eV": {"ωB97M-V": 12.05, "PBE0-D3(BJ)": 11.83, "r²SCAN-D4": 11.48, "B2GP-PLYP-D3(BJ)": 11.84, "CCSD(T)": 12.0}, "agreement": "They agree on its sign, and span 0.57 eV (5% of ωB97M-V's).", "of_which_eV": {"spin–orbit": 0.0}}, "adiabatic_ionisation_energy": {"the_ion_is": "rearranged", "eV": {"ωB97M-V": 8.16, "PBE0-D3(BJ)": 8.24, "r²SCAN-D4": 8.5, "B2GP-PLYP-D3(BJ)": 8.23, "CCSD(T)": 8.24}, "agreement": "They agree on its sign, and span 0.34 eV (4% of ωB97M-V's).", "of_which_eV": {"zero-point": 0.02, "spin–orbit": 0.0}}, "the_ion's_relaxation_from_the_neutral's_structure_in_ωB97M-V_eV": -3.91, "the_orbital_that_is_emptied_in_ωB97M-V": {"percent_on": {"F 2p": 36, "Mo 4d": 32, "H 1s": 28}, "rms_radius_Å": 1.6, "without_that_electron_it_is_a": "doublet"}, "notes": ["MoH2F4⁺ has 1 stretched or broken Mo–H bond (3.00 Å) and 1 new F–H contact at a bonding distance (0.94 Å).", "A spectrum is unlikely to show the adiabatic value, since that form is so unlike the neutral, and a barrier may lie between them."]}, "attachment": {"vertical_electron_affinity": {"eV": {"ωB97M-V": 2.82, "PBE0-D3(BJ)": 2.73, "r²SCAN-D4": 2.42, "B2GP-PLYP-D3(BJ)": 2.72, "CCSD(T)": 2.81}, "agreement": "They agree on its sign, and span 0.40 eV (14% of ωB97M-V's).", "of_which_eV": {"spin–orbit": 0.0}}, "adiabatic_electron_affinity": {"eV": {"ωB97M-V": 3.43, "PBE0-D3(BJ)": 3.28, "r²SCAN-D4": 3.03, "B2GP-PLYP-D3(BJ)": 3.33, "CCSD(T)": 3.42}, "agreement": "They agree on its sign, and span 0.40 eV (12% of ωB97M-V's).", "of_which_eV": {"zero-point": 0.06, "spin–orbit": 0.0}}, "anion's_vertical_detachment_energy": {"eV": {"ωB97M-V": 3.94, "PBE0-D3(BJ)": 3.84, "r²SCAN-D4": 3.51, "B2GP-PLYP-D3(BJ)": 3.78, "CCSD(T)": 3.86}, "agreement": "They agree on its sign, and span 0.43 eV (11% of ωB97M-V's).", "of_which_eV": {"spin–orbit": 0.0}}, "the_ion's_relaxation_from_the_neutral's_structure_in_ωB97M-V_eV": -0.55, "the_extra_electron's_orbital_in_the_relaxed_anion_in_ωB97M-V": {"percent_on": {"Mo 4d": 75, "F 2p": 20, "beyond the free atoms' filled and partly filled shells": 5}, "rms_radius_Å": 1.2, "without_that_electron_it_is_a": "singlet"}}, "breaking": {"a_threshold_is": "The least energy that an electron has to bring, for two parts at rest in their lowest forms. An ion can appear later than that, since no barrier or rate of breaking is calculated, and attachment happens only at the molecule's resonances, which aren't calculated either. A negative threshold means that the step gives out energy. To break a bond into neutrals or an ion pair, an electron usually has to excite the molecule first, which can take several eV more than the energy given. Only the breaks that are listed were calculated, and another, such as one within a ligand or the loss of H2 or HX, may need less.", "breaks": [{"parts": [{"species": "MoHF4", "name": "tetrafluorohydridomolybdenum", "spins": {"MoHF4": "doublet", "MoHF4⁺": "singlet", "MoHF4⁻": "triplet"}, "in_ωB97M-V_eV": {"adiabatic ionisation energy, to MoHF4⁺ (rearranged)": 9.24, "adiabatic electron affinity": 3.21}, "notes": ["MoHF4⁺ has 1 stretched or broken Mo–H bond (2.77 Å) and 1 new F–H contact at a bonding distance (0.94 Å).", "In the search's def2-SVP, the lowest form with the neutral's bonds is a singlet 0.7 eV higher, which may not be a minimum."]}, {"species": "H", "name": "hydrogen atom", "spins": {"H": "doublet", "H⁺": "singlet", "H⁻": "singlet"}, "in_ωB97M-V_eV": {"adiabatic ionisation energy": 13.45, "adiabatic electron affinity": 0.76}}], "thresholds": [{"bond dissociation energy at 0 K": "MoH2F4 → MoHF4 + H", "eV": {"ωB97M-V": 1.49, "PBE0-D3(BJ)": 1.48, "r²SCAN-D4": 1.71, "B2GP-PLYP-D3(BJ)": 1.5, "CCSD(T)": 1.59}, "agreement": "They agree on its sign, and span 0.23 eV (15% of ωB97M-V's).", "of_which_eV": {"zero-point": -0.24, "spin–orbit": 0.0}}, {"dissociative ionisation": "e⁻ + MoH2F4 → MoHF4⁺ (rearranged) + H + 2 e⁻", "eV": {"ωB97M-V": 10.73, "PBE0-D3(BJ)": 10.79, "r²SCAN-D4": 11.3, "B2GP-PLYP-D3(BJ)": 10.86, "CCSD(T)": 10.95}, "agreement": "They agree on its sign, and span 0.57 eV (5% of ωB97M-V's).", "of_which_eV": {"zero-point": -0.2}, "dissociation_energy_of_MoH2F4⁺_into_these_in_ωB97M-V_eV": 2.57}, {"dissociative ionisation": "e⁻ + MoH2F4 → MoHF4 + H⁺ + 2 e⁻", "eV": {"ωB97M-V": 14.94, "PBE0-D3(BJ)": 15.12, "r²SCAN-D4": 15.32, "B2GP-PLYP-D3(BJ)": 15.07, "CCSD(T)": 15.19}, "agreement": "They agree on its sign, and span 0.38 eV (3% of ωB97M-V's).", "of_which_eV": {"zero-point": -0.24, "spin–orbit": 0.0}, "dissociation_energy_of_MoH2F4⁺_into_these_in_ωB97M-V_eV": 6.78}, {"dissociative attachment": "e⁻ + MoH2F4 → MoHF4⁻ + H", "eV": {"ωB97M-V": -1.72, "PBE0-D3(BJ)": -1.59, "r²SCAN-D4": -1.17, "B2GP-PLYP-D3(BJ)": -1.64, "CCSD(T)": -1.64}, "agreement": "They agree on its sign, and span 0.55 eV (32% of ωB97M-V's).", "of_which_eV": {"zero-point": -0.3, "spin–orbit": 0.0}, "dissociation_energy_of_MoH2F4⁻_into_these_in_ωB97M-V_eV": 1.71}, {"dissociative attachment": "e⁻ + MoH2F4 → MoHF4 + H⁻", "eV": {"ωB97M-V": 0.73, "PBE0-D3(BJ)": 0.9, "r²SCAN-D4": 1.03, "B2GP-PLYP-D3(BJ)": 0.99, "CCSD(T)": 0.87}, "agreement": "They agree on its sign, and span 0.30 eV (41% of ωB97M-V's).", "of_which_eV": {"zero-point": -0.24, "spin–orbit": 0.0}, "dissociation_energy_of_MoH2F4⁻_into_these_in_ωB97M-V_eV": 4.16}, {"ion pair": "e⁻ + MoH2F4 → MoHF4⁺ (rearranged) + H⁻ + e⁻", "eV": {"ωB97M-V": 9.97, "PBE0-D3(BJ)": 10.21, "r²SCAN-D4": 10.62, "B2GP-PLYP-D3(BJ)": 10.35, "CCSD(T)": 10.23}, "agreement": "They agree on its sign, and span 0.65 eV (7% of ωB97M-V's).", "of_which_eV": {"zero-point": -0.2}}]}, {"parts": [{"species": "MoH2F3", "name": "trifluorodihydridomolybdenum", "spins": {"MoH2F3": "doublet", "MoH2F3⁺": "triplet", "MoH2F3⁻": "triplet"}, "in_ωB97M-V_eV": {"adiabatic ionisation energy, to MoH2F3⁺ (rearranged)": 8.77, "adiabatic electron affinity": 2.22}, "notes": ["MoH2F3⁺ has 1 new H–H contact at a bonding distance (0.79 Å)."]}, {"species": "F", "name": "fluorine atom", "spins": {"F": "doublet", "F⁺": "triplet", "F⁻": "singlet"}, "in_ωB97M-V_eV": {"adiabatic ionisation energy": 17.43, "adiabatic electron affinity": 3.34}}], "thresholds": [{"bond dissociation energy at 0 K": "MoH2F4 → MoH2F3 + F", "eV": {"ωB97M-V": 3.56, "PBE0-D3(BJ)": 3.56, "r²SCAN-D4": 4.02, "B2GP-PLYP-D3(BJ)": 3.67, "CCSD(T)": 3.66}, "agreement": "They agree on its sign, and span 0.46 eV (13% of ωB97M-V's).", "of_which_eV": {"zero-point": -0.13, "spin–orbit": 0.0}}, {"dissociative ionisation": "e⁻ + MoH2F4 → MoH2F3⁺ (rearranged) + F + 2 e⁻", "eV": {"ωB97M-V": 12.34, "PBE0-D3(BJ)": 12.31, "r²SCAN-D4": 12.79, "B2GP-PLYP-D3(BJ)": 12.4, "CCSD(T)": 12.52}, "agreement": "They agree on its sign, and span 0.48 eV (4% of ωB97M-V's).", "of_which_eV": {"zero-point": -0.1, "spin–orbit": -0.01}, "dissociation_energy_of_MoH2F4⁺_into_these_in_ωB97M-V_eV": 4.17}, {"dissociative ionisation": "e⁻ + MoH2F4 → MoH2F3 + F⁺ + 2 e⁻", "eV": {"ωB97M-V": 20.99, "PBE0-D3(BJ)": 20.99, "r²SCAN-D4": 21.55, "B2GP-PLYP-D3(BJ)": 21.04, "CCSD(T)": 20.98}, "agreement": "They agree on its sign, and span 0.57 eV (3% of ωB97M-V's).", "of_which_eV": {"zero-point": -0.13, "spin–orbit": 0.0}, "dissociation_energy_of_MoH2F4⁺_into_these_in_ωB97M-V_eV": 12.83}, {"dissociative attachment": "e⁻ + MoH2F4 → MoH2F3⁻ + F", "eV": {"ωB97M-V": 1.34, "PBE0-D3(BJ)": 1.47, "r²SCAN-D4": 1.98, "B2GP-PLYP-D3(BJ)": 1.5, "CCSD(T)": 1.44}, "agreement": "They agree on its sign, and span 0.64 eV (48% of ωB97M-V's).", "of_which_eV": {"zero-point": -0.21, "spin–orbit": -0.01}, "dissociation_energy_of_MoH2F4⁻_into_these_in_ωB97M-V_eV": 4.77}, {"dissociative attachment": "e⁻ + MoH2F4 → MoH2F3 + F⁻", "eV": {"ωB97M-V": 0.23, "PBE0-D3(BJ)": 0.34, "r²SCAN-D4": 0.74, "B2GP-PLYP-D3(BJ)": 0.31, "CCSD(T)": 0.31}, "agreement": "They agree on its sign, and span 0.51 eV (222% of ωB97M-V's).", "of_which_eV": {"zero-point": -0.13, "spin–orbit": 0.0}, "dissociation_energy_of_MoH2F4⁻_into_these_in_ωB97M-V_eV": 3.66}, {"ion pair": "e⁻ + MoH2F4 → MoH2F3⁺ (rearranged) + F⁻ + e⁻", "eV": {"ωB97M-V": 9.0, "PBE0-D3(BJ)": 9.09, "r²SCAN-D4": 9.5, "B2GP-PLYP-D3(BJ)": 9.05, "CCSD(T)": 9.18}, "agreement": "They agree on its sign, and span 0.50 eV (6% of ωB97M-V's).", "of_which_eV": {"zero-point": -0.1, "spin–orbit": 0.0}}]}], "notes": ["In ωB97M-V the lowest dissociative ionisation here is e⁻ + MoH2F4 → MoHF4⁺ (rearranged) + H + 2 e⁻, at 10.73 eV. It's the lowest in the other methods too.", "Of the thresholds given, the lowest whose ion keeps its own bonds is e⁻ + MoH2F4 → MoHF4 + H⁺ + 2 e⁻, at 14.94 eV.", "In ωB97M-V the lowest dissociative attachment here is e⁻ + MoH2F4 → MoHF4⁻ + H, at -1.72 eV. It's the lowest in the other methods too."]}, "structures": [{"species": "MoH2F4", "spin": "singlet", "starts_relaxed": {"by the learned potential": 16, "by DFT": 5}, "in_ωB97X-D3(BJ)": {"parts": [{"part": "Mo", "count": 1, "Hirshfeld_charge_e": 0.96}, {"part": "H", "count": 2, "distances_Å": {"Mo–H": 1.638}, "Hirshfeld_charge_e": -0.02}, {"part": "F", "count": 4, "distances_Å": {"Mo–F": 1.843}, "Hirshfeld_charge_e": -0.23}], "angles_degrees": {"F–Mo–F": [84, 91, 154], "F–Mo–H": [82, 122], "H–Mo–H": [59]}, "zero_point_energy_eV": 0.693, "harmonic_wavenumbers_cm⁻¹": "104 181 245 280 316 341 624 693 719 728 764 835 1070 2115 2168", "atoms_Å": "Mo 0.000 0.000 0.000; H -1.287 -0.881 0.499; H -1.136 -0.492 -1.072; F 1.140 -0.613 -1.312; F 0.913 -1.198 1.063; F -0.208 1.597 -0.897; F -0.439 1.009 1.479"}}, {"species": "MoH2F4⁺", "spin": "doublet", "⟨S²⟩_in_ωB97M-V": 0.75, "starts_relaxed": {"by the learned potential": 20, "by DFT": 9}, "in_ωB97X-D3(BJ)": {"parts": [{"part": "Mo", "count": 1, "Hirshfeld_charge_e": 1.11, "Hirshfeld_spin": 0.84}, {"part": "H", "count": 1, "distances_Å": {"Mo–H": 1.647}, "Hirshfeld_charge_e": 0.0, "Hirshfeld_spin": 0.01}, {"part": "H", "count": 1, "distances_Å": {"Mo–H": 2.997}, "Hirshfeld_charge_e": 0.31, "Hirshfeld_spin": 0.0}, {"part": "F", "count": 1, "distances_Å": {"Mo–F": 2.271}, "Hirshfeld_charge_e": -0.07, "Hirshfeld_spin": 0.02}, {"part": "F", "count": 2, "distances_Å": {"Mo–F": 1.765}, "Hirshfeld_charge_e": -0.1, "Hirshfeld_spin": 0.01}, {"part": "F", "count": 1, "distances_Å": {"Mo–F": 1.789}, "Hirshfeld_charge_e": -0.13, "Hirshfeld_spin": 0.12}], "angles_degrees": {"F–Mo–F": [79, 80, 100, 101, 138, 180], "F–Mo–H": [13, 68, 84, 92, 96, 107, 167], "H–Mo–H": [84]}, "zero_point_energy_eV": 0.713, "harmonic_wavenumbers_cm⁻¹": "110 139 164 191 210 232 278 481 573 635 790 809 846 2131 3905", "atoms_Å": "Mo 0.000 0.000 0.000; H -1.405 -0.854 0.090; H 0.324 -1.370 -2.646; F 0.473 -1.405 -1.721; F 1.256 -1.004 0.729; F -0.177 1.127 -1.358; F -0.377 1.100 1.360"}}, {"species": "MoH2F4⁻", "spin": "doublet", "⟨S²⟩_in_ωB97M-V": 0.75, "starts_relaxed": {"by the learned potential": 20, "by DFT": 8}, "in_ωB97X-D3(BJ)": {"parts": [{"part": "Mo", "count": 1, "Hirshfeld_charge_e": 0.64, "Hirshfeld_spin": 0.85}, {"part": "H", "count": 2, "distances_Å": {"Mo–H": 1.651}, "Hirshfeld_charge_e": -0.11, "Hirshfeld_spin": 0.0}, {"part": "F", "count": 2, "distances_Å": {"Mo–F": 1.917}, "Hirshfeld_charge_e": -0.35, "Hirshfeld_spin": 0.08}, {"part": "F", "count": 2, "distances_Å": {"Mo–F": 1.932}, "Hirshfeld_charge_e": -0.36, "Hirshfeld_spin": 0.0}], "angles_degrees": {"F–Mo–F": [89, 143, 173], "F–Mo–H": [79, 93, 138], "H–Mo–H": [58]}, "zero_point_energy_eV": 0.634, "harmonic_wavenumbers_cm⁻¹": "151 178 203 240 247 435 524 541 564 587 611 734 1135 2006 2074", "atoms_Å": "Mo 0.000 0.000 0.000; H -0.918 -1.364 0.147; H -0.748 -0.682 -1.304; F 1.616 -0.993 -0.279; F 0.157 -0.343 1.895; F 0.546 1.208 -1.406; F -1.480 1.160 0.372"}}], "notes_on_the_results": {"doubts": ["CCSD(T) is unsure, since its triples move it by 0.63 eV for e⁻ + MoH2F4 → MoH2F3⁻ + F.", "The methods disagree on the form of MoH2F4⁺: another is lower in r²SCAN-D4 and B2GP-PLYP-D3(BJ), by up to 0.26 eV.", "In ωB97M-V, MoHF4⁺ is a mixture of spins (⟨S²⟩ is 0.98, against 0.00 for a pure singlet), and no energy is corrected for that.", "The run of MoHF4⁺ with spin–orbit coupling didn't converge in its own spin, so its values lack that shift."]}, "run_times": ["search over shapes, conformers and spins, with the learned potential OrbMol-v2, 2 runs (6 to 7 atoms): 18 to 19 s each on 4 vCPUs (AMD EPYC).", "ωB97X-D3(BJ) relaxations of a neutral species, with its vibrations, and its single points in four functionals and with spin–orbit coupling, and its ions at that structure, its Hartree–Fock orbitals and its dipole in small fields, in PySCF, 5 runs (1 to 7 atoms): 6 to 821 s each on 4 vCPUs (AMD EPYC, Intel Xeon).", "CCSD(T) in a quadruple-zeta basis, in PySCF, 18 runs (6 to 7 atoms): 186 to 2,154 s each on 16 vCPUs (AMD EPYC, Intel Xeon).", "search over the ions' shapes, conformers and spins, with the learned potential OrbMol-v2, 3 runs (6 to 7 atoms): 37 to 47 s each on 4 vCPUs (AMD EPYC, Intel Xeon).", "ωB97X-D3(BJ) relaxations of a cation, with its vibrations, and its single points in four functionals and with spin–orbit coupling, in PySCF, 6 runs (1 to 7 atoms): 4 to 1,441 s each on 4 vCPUs (AMD EPYC, Intel Xeon).", "ωB97X-D3(BJ) relaxations of an anion, with its vibrations, and its single points in four functionals and with spin–orbit coupling, in PySCF, 5 runs (1 to 7 atoms): 4 to 1,940 s each on 4 vCPUs (AMD EPYC, Intel Xeon).", "CCSD(T) in a quadruple-zeta basis, in PySCF, 6 runs (1 atoms): 4 to 8 s each on 4 vCPUs (AMD EPYC).", "ωB97X-D3(BJ) relaxations of a cation, with a single point in ωB97M-V, in PySCF (6 atoms): 51 s on 4 vCPUs (AMD EPYC)."]}